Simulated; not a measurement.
{"formula": "LiSrAl3N4", "space_group": "P-1", "property": "relaxed structure and ground state", "method": {"name": "PBE", "program": "dft", "in_general": "The crystal is relaxed with density functional theory in a plane-wave PAW code, using PBE, a GGA functional, with spin. DFT starts from a learned potential's guess (PET-MAD or PET-OMat) where that lies near the starting structure, and from the starting structure too where the guess goes far. A few collinear magnetic orders are tried wherever a moment survives, and the relaxation keeps the starting symmetry unless such an order lowers it. All this is at 0 K, for perfectly ordered crystals, without zero-point energy, spin–orbit coupling, a Hubbard U or long-range dispersion forces."}, "structure": {"cell": {"a": 5.879, "b": 7.527, "c": 9.988, "alpha": 83.64, "beta": 76.83, "gamma": 79.59}, "sites": [["Li", "2i", 0.0315, 0.1738, 0.3882], ["Li", "2i", 0.2895, 0.3202, 0.8554], ["Sr", "2i", 0.4755, 0.1162, 0.1289], ["Sr", "2i", 0.4956, 0.3661, 0.3732], ["Al", "2i", 0.0307, 0.9387, 0.1246], ["Al", "2i", 0.0522, 0.4539, 0.6236], ["Al", "2i", 0.0639, 0.7034, 0.867], ["Al", "2i", 0.3214, 0.0568, 0.6003], ["Al", "2i", 0.3245, 0.5598, 0.1019], ["Al", "2i", 0.3312, 0.7916, 0.3526], ["N", "2i", 0.1144, 0.4169, 0.2202], ["N", "2i", 0.1271, 0.145, 0.9958], ["N", "2i", 0.1509, 0.6321, 0.4718], ["N", "2i", 0.1592, 0.909, 0.7387], ["N", "2i", 0.3019, 0.791, 0.1675], ["N", "2i", 0.3312, 0.2951, 0.6438], ["N", "2i", 0.3371, 0.0232, 0.4114], ["N", "2i", 0.3493, 0.5688, 0.9073]], "relaxed_in": "PBE", "starting_structure": "a calculated one from the Materials Project", "before_relaxation": {"space_group": "P-1", "cell": {"a": 5.885, "b": 7.531, "c": 9.998, "alpha": 83.58, "beta": 76.82, "gamma": 79.55}, "sites": [["Li", "2i", 0.0327, 0.1745, 0.3875], ["Li", "2i", 0.2906, 0.3201, 0.8559], ["Sr", "2i", 0.4762, 0.1165, 0.1283], ["Sr", "2i", 0.4975, 0.3653, 0.3737], ["Al", "2i", 0.0309, 0.9382, 0.1246], ["Al", "2i", 0.052, 0.4543, 0.6234], ["Al", "2i", 0.0642, 0.7037, 0.867], ["Al", "2i", 0.3211, 0.0572, 0.6], ["Al", "2i", 0.3244, 0.559, 0.1023], ["Al", "2i", 0.3319, 0.7915, 0.3521], ["N", "2i", 0.1137, 0.4163, 0.2202], ["N", "2i", 0.1263, 0.1449, 0.9961], ["N", "2i", 0.1512, 0.6319, 0.4711], ["N", "2i", 0.1591, 0.9097, 0.7389], ["N", "2i", 0.302, 0.7906, 0.1673], ["N", "2i", 0.3308, 0.2953, 0.644], ["N", "2i", 0.338, 0.0226, 0.4116], ["N", "2i", 0.3492, 0.5691, 0.9077]]}}, "values": {"volume_Å3_per_atom": 11.73, "density_g_per_cm3": 3.64, "formation_energy_eV_per_atom": -1.138, "band_gap_eV": 2.93, "least_direct_gap_eV": 3.15, "magnetic_order": "none"}, "notes_on_the_results": {"notes": ["Relaxed LiSrAl₃N₄: space group P-1, 36 atoms in the primitive cell, 11.73 Å³ per atom, 3.64 g/cm³", "Neighbours: Li1 and Li2 have 4 N (3 at 1.99 to 2.11 and 1 at 2.36 to 2.38 Å) [LiN₄, with angles of 88 to 122°]. Sr1 and Sr2 have 8 N at 2.65 to 3.01 Å [SrN₈ cube]. Al1 and Al4 have 4 N at 1.87 to 1.98 Å and 2 Al at 2.64 to 2.66 Å [AlN₄, with angles of 93 to 119°]. Al2, Al3, Al5 and Al6 have 4 N at 1.88 to 1.98 Å and 1 Al at 2.65 to 2.67 Å [AlN₄, with angles of 93 to 119°]. N1 and N5 have 3 Al at 1.88 to 1.91 Å, 1 Li at 2.36 to 2.38 Å and 2 Sr at 2.77 to 3.01 Å. N2, N3, N4, N6, N7 and N8 have 3 Al at 1.87 to 1.98 Å, 1 Li at 1.99 to 2.11 Å and 2 Sr at 2.65 to 2.90 Å. The shortest Li–Al distance is 2.72 Å, Sr–Al 3.11 Å, Sr–Sr 3.20 Å, Li–Sr 3.24 Å and Li–Li 3.26 Å.", "Formation energy: −1.138 eV per atom, from bcc Li (space group Im-3m), fcc Sr (space group Fm-3m), fcc Al (space group Fm-3m) and N₂ molecules.", "Magnetism: no moments survive from a start with parallel spins.", "Band gap (PBE): 2.93 eV, indirect, from a point near k = (0.13, 0.33, 0.5) to the zone-boundary point k = (0.5, 0.5, 0.5). The least direct gap is 3.15 eV, at a point near k = (0.22, 0.39, 0.53). Here k is in the reciprocal axes of the conventional cell."]}, "run_times": {"this_calculation": ["The learned potential PET-MAD, first guess at the structure, which DFT may not use (36 atoms): 16 s on 4 vCPUs (AMD EPYC).", "PBE single point, 2 runs (36 atoms): 25 s (24 k-points, spin-polarised) and 55 s (100 k-points) on 16 vCPUs.", "PBE relaxation (36 atoms, 24 k-points, 6 steps): 12 s on 16 vCPUs (AMD EPYC).", "PBE single point with band energies, 3 runs (36 atoms, 24 k-points): from 7 s (bands at 30 k-points) to 14 s (bands at 118 k-points) on 16 vCPUs (AMD EPYC), summing to 33 s.", "Together these used 34 vCPU-minutes."]}}